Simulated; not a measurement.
{"formula": "Ni2SbAs3", "space_group": "Pm", "property": "plasma frequency and Fermi velocity", "method": {"name": "r²SCAN", "program": "The DFT code and BoltzTraP2 26.3.1", "known_error": "In our tests on 28 metals, its plasma frequencies missed the measured ones by 13% in the median and were mostly too high, most of all in the magnets Fe and FeSn, at 1.7 and 2.6 times the measured."}, "notes": ["BoltzTraP2 interpolated the bands from 1395 irreducible k-points. The sums over the Fermi surface are at 300 K, without spin–orbit coupling. The plasma frequency is Drude's, unscreened. All electrons are taken to have one mean free path λ, which isn't calculated. Correlations that make electrons heavier are left out."], "values": {"plasma_frequency_eV": 4.15, "rms_fermi_velocity_1e5_m_per_s": 5.5, "resistivity_times_mean_free_path_1e-16_ohm_m2": 16.7, "lowest_plasma_frequency_eV": 3.49, "highest_plasma_frequency_eV": 4.83, "resistivity_times_mean_free_path_along_best_axis_1e-16_ohm_m2": 13.6, "resistivity_times_mean_free_path_along_worst_axis_1e-16_ohm_m2": 22.4}, "structure": {"cell": {"a": 4.84, "b": 3.654, "c": 5.921, "beta": 91.34}, "sites": [["Ni", "1a", 0, 0, 0], ["Ni", "1b", 0.4759, 0.5, 0.5178], ["Sb", "1a", 0.7839, 0, 0.376], ["As", "1a", 0.2131, 0, 0.6531], ["As", "1b", 0.2887, 0.5, 0.1358], ["As", "1b", 0.7002, 0.5, 0.881]], "relaxed_in": "r²SCAN", "starting_structure": "a calculated one from the Open Quantum Materials Database"}, "ground_state": {"method": "r²SCAN", "program": "dft", "energy_above_hull_meV_per_atom": 23, "magnetic_order": "none"}, "notes_on_the_results": {"notes": ["The plasma frequency is 4.83 eV along b, 4.03 at 2° from [101] and 3.49 at 13° from [10−1], with a root mean square of 4.15. On their own k-mesh, these sums have 0.38 states per eV and atom at the Fermi level.", "The resistivity times λ is 13.6 × 10⁻¹⁶ Ω m² along b, 16.2 along [101] and 22.4 at 12° from [10−1], with a harmonic mean of 16.7."]}, "run_times": {"this_property": ["r²SCAN single point with band energies (6 atoms, 420 k-points, bands at 194 k-points): 31 s on 4 vCPUs (AMD EPYC).", "r²SCAN single point with band energies, 4 runs (6 atoms, 420 k-points): from 16 s (bands at 534 k-points) to 25 s (bands at 1,395 k-points) on 16 vCPUs (AMD EPYC), summing to 73 s.", "BoltzTraP2, band interpolation and Boltzmann transport, 3 runs (6 atoms, 6 bands): from 8 s (534 irreducible k-points) to 12 s (1,395 irreducible k-points) on 4 vCPUs (AMD EPYC), summing to 29 s.", "Together these used 23 vCPU-minutes."]}}